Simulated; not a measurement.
{"formula": "C9H12BIO5", "space_group": "P-1", "property": "relaxed structure and formation energy", "method": {"name": "r²SCAN+rVV10", "program": "dft", "known_error": "On molecular and organic crystals with hydrogen in our tests, none with a Hubbard U, it put 14 formation energies 0.1 eV per atom below their measured enthalpies, and made volumes 5% too small, on average. Its competing phases and elements may have used any of our builds. Put on one zero, their energies agreed within 0.13 meV per atom in nine of ten, but about one magnetic run in fifty ended in another state."}, "notes": ["The values with spin–orbit coupling rest on a further run, with no atom moved. All the others leave it out.", "The hull is built from a list of measured and predicted phases of these elements, in the same method. Most of those were relaxed by a learned potential and then loosely by DFT, which in a few left the potential's cell as it was.", "The formation energy leaves out zero-point energy, which matters with so much hydrogen.", "The cohesive energy is relative to free atoms, and not to free molecules.", "An organic compound can lie far above the hull and still keep, since its bonds change only over high barriers.", "The groups are judged by their atoms' distances, and leave out bonds to metals.", "A label such as C1 counts that element's sites, in the structure's order.", "Our list of phases has no other structure of this formula, so none was compared.", "In a crystal of molecules, the gap in r²SCAN+rVV10 was typically 35 to 45% narrower than by G₀W₀ in our tests."], "values": {"formation_energy_eV_per_atom": -0.428, "energy_above_hull_meV_per_atom": 272, "cohesive_energy_eV_per_atom": 4.69, "band_gap_eV": 3.57, "gap_is_direct": true, "least_direct_gap_eV": 3.57, "density_g_per_cm3": 2.04, "volume_Å3_per_atom": 9.84, "magnetic_order": "none", "formation_energy_with_spin_orbit_eV_per_atom": -0.427, "band_gap_with_spin_orbit_eV": 3.53, "least_direct_gap_with_spin_orbit_eV": 3.53, "covalent_groups_of_non_metals_per_formula_unit": {"C9H12BIO5": 1}, "dimensions_of_bonding": 0, "is_polar": false, "nearest_neighbours_Å": {"H–O": 0.98, "C–H": 1.08, "B–O": 1.35, "C–O": 1.35, "C–C": 1.39, "C–I": 2.11}, "neighbours": {"C1": "2 C at 1.40 Å (121° apart) and 1 I at 2.11 Å", "C2, C3 and C4": "1 O at 1.35 to 1.37 Å and 2 C at 1.39 to 1.40 Å", "C5": "2 C at 1.40 Å (118° apart) and 1 B at 1.58 Å", "C6": "1 H at 1.08 Å and 2 C at 1.39 and 1.40 Å (C–C–C 122°)", "C7, C8 and C9": "3 H at 1.09 Å and 1 O at 1.43 to 1.44 Å", "H1, H2, H3, H4, H5, H7, H8, H9, H10 and H12": "1 C at 1.08 to 1.09 Å", "H6": "1 O at 0.98 Å, facing 1 O at 1.75 Å (O–H···O 160°)", "H11": "1 O at 0.98 Å, facing 1 O at 1.73 Å (O–H···O 175°)", "B": "2 O at 1.35 and 1.38 Å (119° apart) and 1 C at 1.58 Å", "O1, O2 and O3": "2 C at 1.35 to 1.44 Å (114 to 117° apart)", "O4 and O5": "1 H at 0.98 Å and 1 B at 1.35 to 1.38 Å", "I": "1 C at 2.11 Å"}, "lowest_mixture_of_other_formulas": [{"formula": "C", "share_of_atoms": 0.283}, {"formula": "(H3O)I·2H2O", "space_group": "Cc", "share_of_atoms": 0.262, "formation_energy_eV_per_atom": -0.923, "structure_is_by_analogy": true}, {"formula": "H3BO3", "space_group": "P3_2", "share_of_atoms": 0.25, "formation_energy_eV_per_atom": -1.633, "structure_is_from": "the Materials Project"}, {"formula": "CH4", "space_group": "I-43m", "share_of_atoms": 0.194, "formation_energy_eV_per_atom": -0.258, "structure_is_from": "the Materials Project"}, {"formula": "I2", "share_of_atoms": 0.012}], "energy_above_that_mixture_meV_per_atom": 272}, "structure": {"cell": {"a": 7.189, "b": 9.315, "c": 9.596, "alpha": 61.56, "beta": 78.19, "gamma": 88.72}, "sites": [["C", "2i", 0.0209, 0.2801, 0.3408], ["C", "2i", 0.0637, 0.7102, 0.9347], ["C", "2i", 0.1165, 0.2507, 0.1002], ["C", "2i", 0.1601, 0.2473, 0.2369], ["C", "2i", 0.1566, 0.6736, 0.6949], ["C", "2i", 0.1963, 0.6704, 0.8337], ["C", "2i", 0.2369, 0.0895, 0.9731], ["C", "2i", 0.2737, 0.6701, 0.1095], ["C", "2i", 0.3828, 0.0548, 0.3272], ["H", "2i", 0.1259, 0.1035, 0.9066], ["H", "2i", 0.2008, 0.9794, 0.0917], ["H", "2i", 0.2665, 0.6782, 0.2198], ["H", "2i", 0.2899, 0.9818, 0.4471], ["H", "2i", 0.3028, 0.546, 0.1326], ["H", "2i", 0.3285, 0.4014, 0.7996], ["H", "2i", 0.3343, 0.6357, 0.8619], ["H", "2i", 0.3739, 0.0825, 0.9036], ["H", "2i", 0.3627, 0.0048, 0.2488], ["H", "2i", 0.3863, 0.7572, 0.0108], ["H", "2i", 0.4676, 0.6391, 0.3953], ["H", "2i", 0.4689, 0.9479, 0.6628], ["B", "2i", 0.3126, 0.6122, 0.599], ["O", "2i", 0.0906, 0.7077, 0.0712], ["O", "2i", 0.2607, 0.2309, 0.9937], ["O", "2i", 0.3411, 0.2234, 0.2603], ["O", "2i", 0.3888, 0.4671, 0.6844], ["O", "2i", 0.3771, 0.6981, 0.4364], ["I", "2i", 0.1009, 0.2645, 0.5465]], "relaxed_in": "r²SCAN+rVV10", "before_relaxation": {"source": "a measured one from the Crystallography Open Database", "space_group": "P-1", "cell": {"a": 7.318, "b": 9.705, "c": 9.749, "alpha": 60.44, "beta": 77.03, "gamma": 86.28}, "sites": [["C", "2i", 0.0205, 0.2824, 0.3353], ["C", "2i", 0.0676, 0.7092, 0.9329], ["C", "2i", 0.1114, 0.2508, 0.0994], ["C", "2i", 0.1562, 0.2475, 0.2325], ["C", "2i", 0.1566, 0.6713, 0.6973], ["C", "2i", 0.1985, 0.6688, 0.8324], ["C", "2i", 0.2308, 0.0882, 0.9806], ["C", "2i", 0.2759, 0.6654, 0.1058], ["C", "2i", 0.3764, 0.0552, 0.3299], ["H", "2i", 0.1154, 0.0922, 0.9439], ["H", "2i", 0.2234, 0.9938, 0.0868], ["H", "2i", 0.2778, 0.6685, 0.2044], ["H", "2i", 0.2904, 0.9978, 0.436], ["H", "2i", 0.2997, 0.558, 0.1233], ["H", "2i", 0.3164, 0.4156, 0.7774], ["H", "2i", 0.3189, 0.6389, 0.8556], ["H", "2i", 0.3387, 0.0834, 0.9029], ["H", "2i", 0.3598, 0.0112, 0.2618], ["H", "2i", 0.3735, 0.7403, 0.0164], ["H", "2i", 0.4533, 0.647, 0.4066], ["H", "2i", 0.4939, 0.956, 0.6564], ["B", "2i", 0.3093, 0.6098, 0.6], ["O", "2i", 0.0956, 0.7083, 0.0666], ["O", "2i", 0.253, 0.2287, 0.9924], ["O", "2i", 0.3366, 0.2202, 0.2544], ["O", "2i", 0.377, 0.4624, 0.6809], ["O", "2i", 0.3792, 0.6996, 0.4396], ["I", "2i", 0.1003, 0.2718, 0.5344]]}}, "measured": ["Measured at 173 K: a = 7.318 Å, b = 9.705 Å, c = 9.749 Å, α = 60.44°, β = 77.03° and γ = 86.28° (Al-Zoubi and Hall, Organic letters, 2010; COD 1502946). The relaxed volume is 6.0% smaller. In the measured cell, the relaxed fractional coordinates put every atom but H within 0.12 Å of its measured place, and every H within 0.32 Å. A measured place of H is often rough, above all where it was found with X-rays, which hardly see H and put it too near the atom that it is bonded to."], "notes_on_the_results": {"notes": ["DFT reaches this structure both by itself and after a learned potential has taken the relaxation's first steps. No distortion of lower symmetry was looked for, except any that an order of spins or orbitals brings, so the crystal may be unstable against one.", "Its volume ends 6% smaller than in the measured structure from which it began. The calculation leaves out thermal and zero-point expansion.", "The strongest bonds, judged by their lengths, form separate C₉H₁₂BO₅I groups, and the shortest contact between those is H–O at 1.73 Å. Between atoms other than H it is O–O at 2.69 Å.", "The formation energy is relative to graphite, H₂ molecules, α-rhombohedral B, O₂ molecules and solid I₂.", "No moments survive from a start with parallel spins.", "The band gap is direct, at Γ. The conduction bands are as low at a point near k = (0.08, −0.08, 0.12), to within 0.01 eV. Here k is in the reciprocal axes of the conventional cell."]}, "run_times": {"relaxation_and_ground_state": ["The learned potential PET-MAD, first guess at the structure, which DFT may not use (56 atoms): 40 s on 4 vCPUs (AMD EPYC).", "r²SCAN+rVV10 single point, 3 runs (56 atoms): from 7 s (12 k-points) to 17 s (3×3×3 k-mesh, spin-polarised) on 16 vCPUs (AMD EPYC), summing to 39 s.", "r²SCAN+rVV10 relaxation, 4 runs (56 atoms): from 10 s (24 k-points, 2 steps) to 51 s (3×3×3 k-mesh, 14 steps) on 16 vCPUs (AMD EPYC), summing to 1.9 min.", "r²SCAN+rVV10 single point with band energies, 2 runs (56 atoms, 24 k-points): 16 s (bands at 46 k-points) and 33 s (bands at 107 k-points) on 16 vCPUs (AMD EPYC).", "r²SCAN+rVV10+SOC single point with band energies (56 atoms, 12 k-points, bands at 13 k-points): 22 s on 16 vCPUs (AMD EPYC).", "Together these used 63 vCPU-minutes."]}}